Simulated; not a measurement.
{"formula": "AgScNpSe4", "space_group": "Imma", "property": "electric field gradients and quadrupole couplings", "method": {"name": "r²SCAN+rVV10", "program": "dft", "known_error": "In our tests on 74 crystals, none a known magnet or with a U, 83 quadrupole couplings lay typically 10% from the measured ones, but small ones can be far off, and in four salts with nearly degenerate d orbitals Fe's Mössbauer splittings were mostly 1.6 to 3 times too large."}, "notes": ["The gradients are for atoms at rest. Vzz is the tensor's principal value of largest size. A coupling is the size of eQVzz/h, for the isotope's tabulated quadrupole moment Q (Stone, IAEA, INDC(NDS)-0833, 2021). A site's number counts its element's sites in the structure's order.", "Spin–orbit coupling is left out, which can move the gradients at and beside Np. In our tests it moved some heavy elements' by next to nothing, and Bi's in Bi₂Se₃ by over half.", "The gradients are those of the magnetic state, whose order, uneven filling of the orbitals or slight distortion can give a site a gradient or an asymmetry that the structure's symmetry forbids. Where it makes a site's atoms differ, the largest is given. An NQR line leaves out the hyperfine field of that order, which would split it.", "The remaining notes are on the crystal's structure and ground state.", "A partly filled 5f shell has several states in r²SCAN, and a calculation can end in one that is up to 0.1 eV per atom above the lowest, with another gap and another ranking of the magnetic orders.", "The ground state's moments on neptunium are the spins alone, without the orbital moments that spin–orbit coupling brings. The real moments on neptunium, and their order, may be quite different, or they may vanish.", "r²SCAN puts the filled 5f levels of neptunium too high and the empty ones too low, so the real gap may be much wider than r²SCAN's.", "r²SCAN+rVV10 can choose the wrong magnetic order, or give one to a crystal that really has none."], "caution": "Some of these results are doubtful; see the notes after them.", "values": {"sites": {"Ag": {"Vzz_1e21_V_per_m2": -3.6, "asymmetry": 0.38}, "Sc": {"Vzz_1e21_V_per_m2": -0.21, "asymmetry": 0.88, "isotope": "45Sc", "quadrupole_coupling_size_MHz": 1.13, "highest_NQR_line_MHz": 0.222}, "Np": {"Vzz_1e21_V_per_m2": null}, "Se1": {"Vzz_1e21_V_per_m2": 6.69, "asymmetry": 0.17}, "Se2": {"Vzz_1e21_V_per_m2": 5.64, "asymmetry": 0.25}}}, "structure": {"cell": {"a": 7.901, "b": 8.385, "c": 11.196}, "sites": [["Ag", "4e", 0, 0.25, 0.6461], ["Sc", "4c", 0.25, 0.25, 0.25], ["Np", "4a", 0, 0, 0], ["Se", "8h", 0, 0.0289, 0.2497], ["Se", "8i", 0.2412, 0.25, 0.0078]], "relaxed_in": "r²SCAN+rVV10", "starting_structure": "a calculated one from the Alexandria database"}, "ground_state": {"method": "r²SCAN+rVV10", "program": "dft", "energy_above_hull_meV_per_atom": 32, "magnetic_order": "antiferromagnetic"}, "notes_on_the_results": {"notes": ["In 10²¹ V/m², Vzz comes out as −14.5 (asymmetry 0.08) at Np. That isn't given as a value, since the f shell may be partly filled, and this calculation can't be relied on for which of its orbitals are filled.", "Where the asymmetry is near 1, Vzz's sign and axis say little."]}, "run_times": {"this_property": ["r²SCAN+rVV10 single point with electric field gradients (28 atoms, 64 k-points, spin-polarised): 4.7 min on 16 vCPUs (Intel Xeon)."]}}